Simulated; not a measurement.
{"formula": "Li4RuTcO6", "space_group": "C2", "property": "lattice thermal conductivity", "of": {"temperature_K": 300}, "method": {"name": "the phonons' Boltzmann equation with three-phonon, four-phonon and isotope scattering but none by spins, and wave-like tunnelling between branches, on forces from r²SCAN", "program": "The DFT code, phono3py 4.13 and FourPhonon 1.3, with our own scripts for the force constants", "known_error": "Our test against measurement left out runs that failed such a check."}, "notes": ["The crystal is taken as perfectly ordered, and any mixing of its elements on one kind of site, as in a solid solution, would usually lower the conductivity, and greatly if their masses differ widely.", "An element's sites are numbered in the order in which the structure lists them.", "Tc is taken as one isotope, and the defects that radioactive decay leaves in a real crystal, which lower its conductivity, are left out.", "Wavevectors q are in the reciprocal axes of the conventional cell.", "The remaining notes are on the crystal's structure and ground state.", "r²SCAN can choose the wrong magnetic order, or give one to a crystal that really has none."], "caution": "Some of these results are doubtful; see the notes after them.", "values": {"conductivity_W_per_m_K": null}, "structure": {"cell": {"a": 5.156, "b": 8.41, "c": 5.201, "beta": 110.01}, "sites": [["Li", "2a", 0, 0, 0], ["Li", "2a", 0, 0.3312, 0], ["Li", "2a", 0, 0.6603, 0], ["Li", "2b", 0, 0.4973, 0.5], ["Ru", "2b", 0, 0.1505, 0.5], ["Tc", "2b", 0, 0.8448, 0.5], ["O", "4c", 0.2447, 0.6699, 0.7242], ["O", "4c", 0.25, 0.4959, 0.2389], ["O", "4c", 0.251, 0.3243, 0.7248]], "relaxed_in": "r²SCAN", "starting_structure": "a calculated one from the Open Quantum Materials Database"}, "ground_state": {"method": "r²SCAN", "program": "dft", "energy_above_hull_meV_per_atom": 6, "magnetic_order": "antiferromagnetic"}, "notes_on_the_results": {"notes": ["The conductivity isn't settled, since the fitted force constants miss the cubic forces by 29.2%, where the limit is 25%. That is a failure of the fit, which in a magnet or a metal can come of the electrons changing their state as the atoms move.", "The solution itself came to 2.92 W/(m K), as a mean over directions. That and the figures below may be far off, and count as no values. The force constants were fitted to the forces in 70 randomly displaced supercells, with Born charges found by perturbation theory with PBEsol+U, on the crystal as relaxed in that, with a U of 3.5 eV on Ru and 3.5 eV on Tc.", "By direction, the solution came to 3.52 W/(m K) along a, 2.96 along b and 2.32 along c, and its principal values are 2.26, 2.96 and 3.55. The lowest lies 8° from the normal to a and b.", "The forces are those of the antiferromagnetic state that was calculated, at 0 K. Its spins then have less symmetry than the crystal, so the fit averages the force constants over their domains, and misses the harmonic forces by 4.2%. Heat that the spins carry is left out, and so is their scattering of phonons. That scattering would lower the lattice's part, above all where the spins are disordered. In our test at 300 K, MnF₂, MnO and MnTe, and NiO and Fe₂O₃ with a U, came out at 0.7 to 1.4 times their measured conductivities, but Cr₂O₃ at 3.4 times.", "The heat capacity is 3.55 MJ/(m³ K). In displacements as large as classical thermal motion's, the cubic forces are 17% of the harmonic ones. The strongest bonds set that figure, which says little of a loosely held atom. Over all the modes, most of which carry little heat, the phonons' widths are on average 5.0% of their frequencies, and would be 2.7% without four-phonon scattering. Four-phonon collisions make 23% of the scattering of those that carry the heat.", "Half of the heat is carried by phonons below 88 cm⁻¹, and nine tenths below 244, in a spectrum that reaches 730. Half is carried by free paths of over 11 nm, in modes that hold 0.74% of the heat capacity. Half is carried by phonons that are faster than 3.8 km/s, and half by those that live longer than 2.7 ps. These medians follow whichever modes still carry the heat, so more scattering can raise them.", "By frequency, in steps of 50 cm⁻¹ from zero, the shares of the heat are 20, 40, 23, 4, 3, 1, 2, 2 and 1%, with 5% above 450. By branch, counted from the lowest at each wavevector, the first 6 carry 21, 36, 26, 2, 2 and 1%, and the other 30 together 13%.", "These are the 8 modes with the largest shares of the heat on this mesh of 810 wavevectors, each with its number of equivalent wavevectors, its frequency, speed and lifetime, and their joint share: branch 3 at q = (1/9, 0, 0), ×2, 54 cm⁻¹, 6.8 km/s, 9.1 ps, 3.0%; branch 3 at q = (0, 0, 1/9), ×2, 48 cm⁻¹, 6.2 km/s, 10 ps, 2.8%; branch 1 at q = (1/9, 0, −1/9), ×2, 30 cm⁻¹, 4.1 km/s, 22 ps, 2.6%; branch 3 at q = (1/9, 1/5, −1/9), ×4, 77 cm⁻¹, 6.5 km/s, 4.8 ps, 2.6%; branch 3 at q = (1/9, 1/5, 0), ×4, 78 cm⁻¹, 6.6 km/s, 3.9 ps, 2.2%; branch 3 at q = (0, 1/5, 0), ×2, 58 cm⁻¹, 7.1 km/s, 5.3 ps, 2.1%; branch 2 at q = (1/9, 0, −1/9), ×2, 39 cm⁻¹, 4.0 km/s, 17 ps, 2.0%; branch 2 at q = (1/9, 1/5, 0), ×4, 49 cm⁻¹, 4.4 km/s, 6.8 ps, 1.7%. The modes nearest Γ also stand for the longer waves that the mesh misses, so their shares, and those of the lowest frequencies, depend on the mesh. The four-phonon rates are sampled at random, so the lifetime and share of a mode that is scattered mostly that way can be far off.", "It would be 36% higher without four-phonon scattering, 1% higher with one isotope of each element, and the same by relaxation times, which treat every collision as resisting the flow. Tunnelling between modes gives 19% of it, or 0.55 W/(m K), which is left out of the shares of the heat above. Our own correction for the longest sound waves, which phono3py's mesh samples poorly, gives 11% of the conductivity. In grains of 100 nm, whose walls scatter every phonon, it is 2.55 W/(m K), or 87% as much. That includes 0.55 W/(m K) of tunnelling, which was calculated again with the walls' scattering added to the modes' widths. Of the heat in those grains, tunnelling aside, half is carried below 96 cm⁻¹ and nine tenths below 314, and the lowest three branches carry 80%. With tunnelling, the conductivity within such a grain is 3.04 W/(m K) along a, 2.65 along b and 1.96 along c. Tunnelling isn't calculated again for the mean values without four-phonon scattering and with one isotope of each element, but is held at 0.55 W/(m K).", "By the fitted force constants, the lowest optical mode at Γ is 123 cm⁻¹, with 93% of its kinetic energy on Li (46% on Li2 and 30% on Li3); and the lowest mode of the waves that double the cell, at q = (0, 0, 1/2), is 70 cm⁻¹, moving the atoms mostly along a, with 39% of its kinetic energy on Ru, 32% on Tc and 26% on O (10% on O3). A mode can be low because its atoms are heavy, so these shares needn't show which atom is held most loosely.", "At 300 K its phonons are strongly damped. Heat then also shifts their frequencies, which is left out, and can change the value by a third or more. This cell is nearly made up of copies of a smaller one, whose branches it folds together, so tunnelling's share isn't settled. In our test, on structures that a learned potential relaxed and with its forces, practically pure MgO, Si and AlN in cells of 16 to 64 atoms got 11 to 25% less conductivity than in their own cells, and up to 22% of it counted as tunnelling, against under 1%.", "A separate calculation of its harmonic spectrum, by frozen waves, found no imaginary mode at its own wavevectors.", "The remaining notes are on the crystal's structure and ground state.", "In its magnetic order, a distortion strains the crystal by up to 0.3% and shifts atoms by up to 0.03 Å, which is averaged out in the structure that is given.", "Without a U, the gap in r²SCAN of a compound with moments on an open d shell can be several times too narrow.", "The ground state leaves out spin–orbit coupling, which is strong on Ru, and can change or remove the moments, and with them the order and any gap."]}, "run_times": {"this_property": ["Drawing of randomly displaced supercells: 2 s on 4 vCPUs (AMD EPYC).", "r²SCAN single point, 74 runs (spin-polarised): from 19 s (72 atoms, 12 k-points) to 2.0 min (120 atoms, 18 k-points) on 16 vCPUs, summing to 77 min.", "PBEsol+U single point, 4 runs (24 atoms, spin-polarised): from 10 s (32 k-points, light settings) to 21 s (48 k-points) on 4 vCPUs (AMD EPYC), summing to 57 s.", "PBEsol+U single point (24 atoms, 210 k-points, spin-polarised): 42 s on 16 vCPUs (Intel Xeon).", "PBEsol+U search for the lowest filling of the orbitals, 2 runs (24 atoms, 18 k-points, spin-polarised, light settings): 8 to 40 s each on 4 vCPUs (AMD EPYC).", "PBEsol+U relaxation (24 atoms, 48 k-points, spin-polarised, 11 steps): 18 s on 16 vCPUs (AMD EPYC).", "PBEsol+U single point with band energies, 2 runs (24 atoms, 210 k-points, spin-polarised): 18 s (bands at 37 k-points) and 40 s (bands at 134 k-points) on 16 vCPUs.", "PBEsol+U DFPT permittivity and Born charges with their ground state (24 atoms, 108 k-points, further k-points of its own for the field's response, spin-polarised): 75 s on 16 vCPUs (Intel Xeon).", "phono3py and FourPhonon, phonon Boltzmann transport with three-phonon scattering and randomly sampled four-phonon processes, after a fit of force constants to given forces (12 atoms, 810 three-phonon q-points): 8.6 min on 16 vCPUs (Intel Xeon).", "Together these used 24 vCPU-hours."]}}